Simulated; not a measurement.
{"step": "Si–Si + H₂O → Si–OH + H–Si", "site": "a vacancy of O", "place": "2.6 Å into the amorphous SiO₂ from interface 2, the C face, (000-1), of 4H-SiC under SiO₂", "stack": "SiO₂ on the polar faces of 4H-SiC", "series": ["the reactions of one O vacancy (at O275, a vacancy of O) in a stack of SiO₂ on the polar faces of 4H-SiC, by the reagent", "the step Si–Si + H₂O → Si–OH + H–Si, at the O vacancy of amorphous SiO₂ in a stack of SiO₂ on the polar faces of 4H-SiC, by its depth at interface 2, the C face, (000-1), of 4H-SiC under SiO₂"], "model": "The clean cell has 282 atoms and is 11.1 × 11.1 Å in the plane. It repeats 15 Å of 4H-SiC and 11 Å of amorphous SiO₂, with no vacuum. In the plane the 4H-SiC has r²SCAN's lattice constant (a = 3.078 Å). The film is one small, fully bonded network of about 2.2 g/cm³, which stands in for the glass. Interface 1 has 11 Si–O bonds to the film, with one C adatom on three Si. Interface 2 has eight C–Si and three C–O bonds to the film. The cell is one of 48 networks that were annealed by switching bonds under a model of springs, with eight H atoms on chosen sorts of site. The learned potential PET-MAD relaxed the lowest, and r²SCAN chose among eight for a low energy, a clean gap, a small field in the channel and a usual density. The cell was aged until 47 anneals and pushes with PET-MAD proposed nothing that r²SCAN put 0.01 eV lower. r²SCAN then relaxed its atoms and its period. A real interface has many local structures, and this is only one.", "method": "Plane-wave PAW DFT in our DFT code, with waves that fade out about a cutoff of 510 eV and end at 561, the one k-point (¼, ¼, ¼) and 0.01 eV of Gaussian smearing. A model of springs sketched routes for this step, with its possible partners and the sides from which they meet. A learned potential followed those, and proposed 4 routes. The meta-GGA r²SCAN took a single point at each one's top, and relaxed the ends of the lowest 3, with all atoms free in a fixed lattice. It ran a climbing-image nudged elastic band of five inner images on 3 of them, and the one with about the lowest top is given, with a preference for the named bonds and for low ends. The screened hybrid HSE06 then relaxed that route's ends and band again. The values in the double range-separated hybrid HISS are single points on HSE06's structures. The values in r²SCAN+rVV10 and the GGA RPBE are single points on r²SCAN's structures. The periodic images of each stage's fitted dipole are removed by this study's own model of layered dielectrics. Every functional's start, top and end were solved with a search for lower electronic states. This is one step at one site of one model, and another mechanism can be lower. The energies have no vibrations, tunnelling or temperature.", "known_errors": "Against 10 measured activation energies of H₂'s reaction with dangling bonds and of the H's loss, with zero-point terms, HSE06 was 0.35 eV off on average (16% of their size). That missed our marks, but beat predicting no change between like cases. The others' mean misses were: HISS 0.36 eV (17%), r²SCAN 0.39 eV (18%). At the Si and Ge of a channel, its barriers counted from H₂ in the gas were on average 0.33 eV too low (21%), and its energies to free an H atom 0.48 eV too high (18%). Some of the measured barriers count from H₂ dissolved in the oxide, which could move that first error by 0.1 eV (6%) either way. Those are all in Si, SiGe, SiC or SiO₂, and no other material's, passivant's or step's energy was checked. In 162 cases drawn at random, a wider search from another seed found a top over 0.1 eV lower in r²SCAN for 11, by up to 1.05 eV (65% of its barrier). In 124 cases, VASP's r²SCAN barrier on the same structures differed by 0.01 eV on average (0.9%). A site alone was relaxed once from the clean stack's structure, with no search for lower forms. ", "notes": ["In HSE06 the program warned that an end may lie above its minimum, which would make the barrier from it too low.", "In HSE06 and r²SCAN the top is that of the reactants' approach, and O283–H285 breaks between later images, so no rates are given.", "In r²SCAN another route's start, with the reactants placed otherwise, lies 0.11 eV under this one's, so the barrier from there is that much higher."], "conventions": "The reaction energy is the end's less the start's. Each is this route's own local minimum, with the reactants or the products side by side, and their lowest form can lie well under it. Atoms keep their numbers in the clean stack, but for added ones and the site's own H, which follow those, and z runs across the layers. Each near atom is given in one periodic image, so a bond may cross the cell's edge. An IAO charge is an atom's charge in our DFT code's intrinsic atomic orbitals.", "bonds_in_HSE06": {"broken": ["Si195–Si212", "O283–H285"], "formed": ["Si195–H285", "Si212–O283"]}, "reaction_energy_eV": {"HSE06": -2.14, "HISS": -2.51, "r²SCAN": -2.03, "r²SCAN+rVV10": -1.96, "RPBE": -1.53}, "agreement_of_the_functionals": {"spread_of_the_barrier": "0.26 eV, or 37% of HSE06's barrier", "all_give_the_reaction_energy_one_sign": true}, "paths": {"HSE06": {"distance_along_it_angstrom": [0.0, 2.24, 5.78, 9.69, 12.62, 15.79, 18.3], "uncorrected_energy_eV": [0.0, 0.02, 0.13, 0.31, 0.72, 0.5, -2.14], "lengths_angstrom": {"Si195–Si212": [2.64, 2.64, 2.67, 2.68, 3.04, 3.82, 3.73], "Si195–H285": [4.34, 5.5, 3.95, 3.3, 3.66, 2.14, 1.45], "Si212–O283": [4.2, 4.27, 3.39, 3.64, 1.81, 1.64, 1.62], "O283–H285": [0.96, 0.96, 0.96, 0.96, 0.97, 0.98, 2.27]}}, "r²SCAN": {"distance_along_it_angstrom": [0.0, 2.43, 3.99, 7.66, 10.93, 13.85, 16.43], "uncorrected_energy_eV": [0.0, 0.1, 0.12, 0.5, 0.84, 0.75, -2.03], "lengths_angstrom": {"Si195–Si212": [2.63, 2.64, 2.65, 2.69, 3.13, 3.78, 3.7], "Si195–H285": [4.36, 4.93, 5.06, 3.43, 3.7, 2.15, 1.45], "Si212–O283": [4.2, 3.75, 3.58, 3.47, 1.78, 1.64, 1.63], "O283–H285": [0.96, 0.96, 0.96, 0.96, 0.98, 0.98, 2.26]}}}, "hydrogen's_vibrations_in_r²SCAN": {"moving_atoms_with_all_others_held": ["H285"], "harmonic_modes_per_cm": {"start": [385, 1123, 3702], "top": [593, 1098, 3396], "end": [775, 1048, 2357]}, "note": "The top's unstable mode needs atoms that are held here, so it isn't among these, and the top's zero-point term keeps a mode too many.", "zero_point_energy_to_add_eV": {"barrier": {"H": -0.008, "D": -0.005}, "reverse_barrier": {"H": 0.056, "D": 0.04}, "reaction_energy": {"H": -0.064, "D": -0.045}}}, "electrons_in_HSE06": {"gap of 4H-SiC, eV": 3.13, "start": {"iao_charges": {"O283": -0.79, "H284": 0.38, "H285": 0.38, "Si212": 1.39, "Si195": 1.17}, "localised orbitals over the valence edge of 4H-SiC": [{"eV": -1.65, "spin": "both", "filling": 1.0, "largest_shares": {"O283": 0.26}}]}, "top": {"iao_charges": {"O283": -0.67, "H284": 0.4, "H285": 0.42, "Si212": 1.62, "Si195": 0.86}, "localised orbitals over the valence edge of 4H-SiC": [{"eV": 0.56, "spin": "both", "filling": 1.0, "largest_shares": {"Si195": 0.38, "Si212": 0.12, "C7": 0.1, "O249": 0.06}}]}, "end": {"iao_charges": {"O283": -0.83, "H284": 0.42, "H285": -0.16, "Si212": 1.83, "Si195": 1.38}}}, "ends_in_HSE06": {"start": [{"atom": "O283", "bonds_angstrom": {"H285": 0.958, "H284": 0.959}, "bond_angles_degrees": [105.5]}, {"atom": "H284", "bonds_angstrom": {"O283": 0.959}}, {"atom": "H285", "bonds_angstrom": {"O283": 0.958}}, {"atom": "Si212", "bonds_angstrom": {"O231": 1.635, "O259": 1.65, "O260": 1.671, "Si195": 2.639}, "bond_angles_degrees": [103.6, 104.0, 105.4, 112.8, 113.3, 116.5]}, {"atom": "Si195", "bonds_angstrom": {"O255": 1.596, "O249": 1.669, "C7": 2.023, "Si212": 2.639}, "bond_angles_degrees": [90.5, 100.7, 104.4, 105.0, 116.1, 133.0]}], "end": [{"atom": "O283", "bonds_angstrom": {"H284": 0.958, "Si212": 1.622}, "bond_angles_degrees": [114.6]}, {"atom": "H284", "bonds_angstrom": {"O283": 0.958}}, {"atom": "H285", "bonds_angstrom": {"Si195": 1.453}}, {"atom": "Si212", "bonds_angstrom": {"O259": 1.603, "O231": 1.608, "O283": 1.622, "O260": 1.649}, "bond_angles_degrees": [102.5, 107.6, 108.0, 108.3, 112.5, 118.0]}, {"atom": "Si195", "bonds_angstrom": {"H285": 1.453, "O255": 1.602, "O249": 1.663, "C7": 1.891}, "bond_angles_degrees": [100.2, 102.9, 108.9, 112.6, 115.6, 116.8]}]}, "near_atoms_in_HSE06_angstrom": {"start": {"H285": [-2.09, -2.35, 1.38], "O283": [-2.06, -2.96, 0.64], "H284": [-2.56, -2.53, -0.06], "O274": [1.6, -0.5, -1.78], "O259": [-1.37, 0.65, -0.19], "Si212": [-2.09, 1.2, 1.19], "O280": [-0.89, -1.34, -1.91], "H189": [0.95, 1.95, -1.51], "Si193": [-1.95, -0.21, -1.47], "O255": [-0.04, -0.31, 2.94], "O260": [-3.41, 0.2, 1.39], "Si195": [-0.46, 1.2, 3.26], "O231": [-2.71, 2.65, 0.74], "O249": [1.0, 1.98, 3.04], "O269": [-3.33, -0.9, -0.96], "Si213": [0.09, -1.78, 3.54], "O266": [-1.35, -2.44, 3.21], "Si216": [-4.37, -0.35, 0.17], "O239": [-0.86, -4.54, -1.2], "H184": [2.27, 0.49, 4.46], "Si196": [1.31, 3.49, 3.6], "O228": [-0.07, 4.17, 3.07], "Si208": [-3.71, 3.59, 1.61], "C7": [-0.76, 1.25, 5.26], "O273": [-2.84, 3.89, 2.95], "Si206": [-2.06, -3.8, 3.74], "O223": [-5.4, -1.52, 0.56], "O256": [-4.05, 1.64, 4.11], "Si209": [-1.54, 4.56, 3.62], "O251": [-3.56, -3.87, 3.18], "Si19": [-1.17, -0.48, 6.01], "O221": [-3.39, -5.04, -1.5], "Si23": [0.93, 1.74, 6.05], "Si20": [-2.04, 2.47, 5.97], "C8": [-1.61, 4.24, 5.45]}, "top, those over 0.1 Å from the start": {"H285": [0.0, 0.0, 0.0], "O283": [-0.54, 0.08, 0.8], "H284": [-0.09, -0.17, 1.69], "O274": [1.19, -0.38, -1.58], "O259": [-1.9, 0.92, -0.86], "Si212": [-2.06, 1.07, 0.78], "O280": [-1.14, -1.39, -2.03], "H189": [0.91, 2.1, -1.47], "Si193": [-2.31, -0.29, -1.84], "O255": [0.07, -0.24, 3.09], "O260": [-3.33, 0.09, 1.16], "Si195": [-0.5, 1.31, 3.38], "O231": [-2.58, 2.62, 0.77], "O249": [1.05, 2.0, 3.15], "O269": [-3.59, -1.03, -1.18], "Si216": [-4.44, -0.44, 0.07], "O239": [-1.07, -4.44, -1.03], "Si208": [-3.62, 3.53, 1.6], "C7": [-0.72, 1.26, 5.37], "O221": [-3.5, -5.08, -1.55]}, "end, those over 0.1 Å from the start": {"H285": [-1.51, 2.04, 3.22], "O283": [-0.79, 1.42, 1.16], "H284": [-0.12, 0.82, 0.82], "O274": [1.3, -0.45, -1.75], "O259": [-1.82, 0.86, -1.06], "Si212": [-2.22, 1.33, 0.42], "O280": [-1.12, -1.47, -2.1], "H189": [0.86, 2.02, -1.46], "Si193": [-2.31, -0.4, -1.95], "O255": [-0.21, -0.21, 3.09], "O260": [-3.33, 0.25, 0.99], "Si195": [-0.34, 1.29, 3.64], "O231": [-2.89, 2.79, 0.44], "O249": [1.12, 1.97, 3.24], "O269": [-3.58, -1.07, -1.23], "Si216": [-4.45, -0.4, -0.02], "O239": [-1.06, -4.45, -1.03], "Si196": [1.4, 3.51, 3.67], "O228": [0.04, 4.21, 3.1], "C7": [-0.63, 1.24, 5.51], "O273": [-2.74, 3.88, 2.79], "Si19": [-1.09, -0.48, 6.11], "O221": [-3.51, -5.05, -1.53], "Si23": [1.03, 1.75, 6.18]}}, "other_routes_in_r²SCAN": ["Its top lies 0.28 eV over the given one's.", "Its top lies 0.31 eV over the given one's."], "run_times": ["r²SCAN relaxation in our DFT code (282 atoms): 48 s on 16 vCPUs (AMD EPYC).", "r²SCAN single point with a search for lower states in our DFT code, 5 runs (281 to 284 atoms): 100 to 226 s each on 16 vCPUs (AMD EPYC, Intel Xeon).", "sketches of the reaction's routes from a model of springs: 5 s on 2 vCPUs (AMD EPYC).", "searches for saddles and their ends with a learned potential, and not DFT (284 atoms): 214 s on one shared H100.", "r²SCAN single point in our DFT code, 4 runs (284 atoms): 37 to 127 s each on 16 vCPUs (AMD EPYC, Intel Xeon).", "r²SCAN relaxation of a reaction's end in our DFT code, 9 runs (281 to 284 atoms): 67 to 266 s each on 16 vCPUs (AMD EPYC, Intel Xeon).", "r²SCAN elastic band in our DFT code, 4 runs (284 atoms): 1,271 to 6,758 s each on 16 vCPUs (Intel Xeon).", "HSE06 relaxation in our DFT code (282 atoms): 221 s on 16 vCPUs (AMD EPYC).", "HSE06 single point with a search for lower states in our DFT code (282 atoms): 29 s on one H200.", "HSE06 relaxation of a reaction's end in our DFT code, 3 runs (281 to 284 atoms): 317 to 706 s each on 16 vCPUs (Intel Xeon, Intel Xeon 6975P-C).", "HSE06 elastic band in our DFT code (284 atoms): 202 s on one H100.", "HSE06 single point with a search for lower states in our DFT code, 3 runs (284 atoms): 30 to 31 s each on one H100.", "HSE06 single point with a search for lower states in our DFT code (281 atoms): 461 s on 32 vCPUs (AMD EPYC).", "HISS single point with a search for lower states in our DFT code, 3 runs (284 atoms): 45 to 47 s each on one H100.", "HISS single point with a search for lower states in our DFT code (282 atoms): 53 s on one H200.", "HISS single point with a search for lower states in our DFT code (281 atoms): 1,714 s on 32 vCPUs (Intel Xeon).", "RPBE single point with a search for lower states in our DFT code, 5 runs (281 to 284 atoms): 88 to 149 s each on 16 vCPUs (AMD EPYC, Intel Xeon).", "r²SCAN+rVV10 single point with a search for lower states in our DFT code, 5 runs (281 to 284 atoms): 80 to 467 s each on 16 vCPUs (AMD EPYC, Intel Xeon).", "r²SCAN displacements of hydrogen in our DFT code, 3 runs (284 atoms): 175 to 230 s each on 16 vCPUs (Intel Xeon, Intel Xeon 6975P-C)."]}